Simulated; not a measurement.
{"formula": "Np(PO4)F2", "space_group": "Pmmn", "property": "orbital make-up of the electronic states", "method": {"name": "r²SCAN+rVV10, with Löwdin's projections of the states", "program": "our DFT code", "known_error": "In our tests on 61 crystals, our DFT code and VASP agreed within 0.05 eV on a centre and 1 point on a share nine times in ten, but another choice of orbitals often changes a share by 10 to 60% of itself, and typically moves a centre by 0.1 eV, or by 0.3 for an early metal's d and 0.7 for a metal's p."}, "notes": ["Our DFT code projects the states on free atoms' orbitals, made orthogonal by Löwdin's method, and our own script averages over energy, so counts and shares are approximate.", "A shell's centre is the mean energy of the middle 80% of its filled states, over all its element's atoms, and its marks are the means around their 10% and 90% points. Its count includes its share of the bonds, so a formally empty shell has one too.", "What a shell has below the lowest energy that is counted, as in the 2s bands of N, O and F, is left out, so its count can be short.", "Energies are from the valence-band top, and states are counted down to −12 eV. A shell may have gaps between its marks, so its centre is a mean and needn't be a level. Weight in a distant band can pull a mark far out, and the centre too.", "In reality the 5f states of Np are much changed by spin–orbit coupling and by correlation, which are left out, so their figures are only a rough guide.", "The shares of the highest filled and the lowest empty state are means over any states that are degenerate with them. Those within 0.3 eV can differ, since a flatter band nearby can outweigh that state.", "The rest of the states lies in shells that aren't named, such as most elements' outer s, or in no orbital, as between the atoms. Most metals' empty p shells aren't projected on, so their neighbours' counts and shares take in part of that weight.", "The d shell of Np is wide enough to take in part of the neighbours' states, so its weight in the filled states can be too high.", "The remaining notes are on the crystal's structure and ground state.", "A partly filled 5f shell has several states in r²SCAN, and a calculation can end in one that is up to 0.1 eV per atom above the lowest, with another gap and another ranking of the magnetic orders.", "The ground state's moments on neptunium are the spins alone, without the orbital moments that spin–orbit coupling brings. The real moments on neptunium, and their order, may be quite different, or they may vanish.", "r²SCAN puts the filled 5f levels of neptunium too high and the empty ones too low, so the real gap may be much wider than r²SCAN's, as it was by 1.5 to 2 eV in our tests of three dioxides.", "r²SCAN+rVV10 can choose the wrong magnetic order, or give one to a crystal that really has none."], "caution": "The crystal's structure or ground state is in some doubt; see the notes after the results.", "structure": {"origin_choice": 2, "cell": {"a": 5.522, "b": 6.891, "c": 7.066}, "sites": [["Np", "2a", 0.25, 0.25, 0.2455], ["P", "2b", 0.25, 0.75, 0.0955], ["O", "4e", 0.25, 0.5679, 0.2163], ["O", "4f", 0.5232, 0.25, 0.0336], ["F", "4f", -0.0007, 0.25, 0.4508]], "relaxed_in": "r²SCAN+rVV10", "starting_structure": "a calculated one from the Alexandria database"}, "values": {"filled_shells": {"Np 6d": {"electrons_per_atom": 1.4, "centre_eV": -4.98, "lower_mark_eV": -7.7, "upper_mark_eV": -2.9}, "Np 5f": {"electrons_per_atom": 3.5, "centre_eV": -2.05, "lower_mark_eV": -4.9, "upper_mark_eV": -0.2}, "P 3p": {"electrons_per_atom": 1.0, "centre_eV": -6.06, "lower_mark_eV": -7.0, "upper_mark_eV": -3.5}, "O 2p": {"electrons_per_atom": 4.8, "centre_eV": -3.77, "lower_mark_eV": -7.1, "upper_mark_eV": -1.7}, "F 2p": {"electrons_per_atom": 5.3, "centre_eV": -4.16, "lower_mark_eV": -5.1, "upper_mark_eV": -3.2}}, "shares_within_0.3_eV_of_the_valence_band_top_percent": {"Np 5f": 76, "O 2p": 19, "F 2p": 4, "the rest": 1}, "shares_within_0.3_eV_of_the_conduction_band_bottom_percent": {"Np 5f": 86, "F 2p": 6, "O 2p": 6, "the rest": 2}, "shares_of_the_highest_filled_state_percent": {"Np 5f": 66, "O 2p": 29, "F 2p": 4, "the rest": 1}, "shares_of_the_lowest_empty_state_percent": {"Np 5f": 88, "F 2p": 6, "O 2p": 4, "P 3p": 1, "the rest": 1}, "other_spins_edge_below_the_valence_band_top_eV": 1.39, "other_spins_edge_above_the_conduction_band_bottom_eV": 0.5, "top_and_bottom_have_opposite_spins": false}, "ground_state": {"method": "r²SCAN+rVV10", "program": "our DFT code", "energy_above_hull_meV_per_atom": 78, "magnetic_order": "ferromagnetic", "kind_of_order_is_decided_in_this_method": false}, "notes_on_the_results": {"notes": ["The remaining notes are on the crystal's structure and ground state.", "The magnetic order is undecided, since the lowest states are too close to rank with confidence."]}, "run_times": {"this_property": ["Our DFT code, r²SCAN+rVV10 single point with density of states (16 atoms, 120 k-points, 640-point k-mesh for the density of states, spin-polarised): 1.8 min on 16 vCPUs (Intel Xeon)."]}}